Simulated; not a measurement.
{"series": "Guests put into the same voids of amorphous TiN, in which only the guest changes", "guest": "La", "host": "amorphous TiN", "what": "One extra La atom, put in turn into each cell's roomiest void and the roomiest that lies 4.5 Å or more from that, and the lowest way that was found out of the place in which it comes to rest. That can be the site of a host atom, which it has pushed away. These are single hops, often uphill or with neighbours moving too, and not a path across the film.", "method": "Plane-wave PAW DFT in our DFT code, in neutral cells at the host's own lattice, with a Gaussian smearing of 0.1 eV and no vibrational terms. r²SCAN relaxed the atoms to about 0.025 eV/Å, and ran climbing-image elastic bands to 0.06, at the one k-point (¼, ¼, ¼) and without the program's default test that a top has only one unstable direction. Its energies are single points with a search for lower electronic states, on a shifted 2×2×2 mesh, with a smooth cutoff centred on 510 eV, and are extrapolated to no smearing. PBEsol and RPBE have the same structures, scaled to the host's volume in that functional, with no relaxation or search of their own, so a very low barrier can come out negative. They start from r²SCAN's state, or for a foreign guest from V to Ni afresh, with a moment on it.", "search": "The learned potential PET-MAD-S 1.6 let the guest fall, up to six times, to any lower state that it found within 2 Å or behind a barrier under 0.3 eV. It then pulled it in up to 16 directions until it rested in a well 2 Å or more away, and relaxed up to six of those paths. r²SCAN ran up to four of the lowest. From r²SCAN's start, another learned potential then made bands to up to 32 points around the guest, and r²SCAN ran up to three of the lowest. Where r²SCAN met a lower start, both searches proposed again from there, for up to six rounds in all. r²SCAN's lowest band from the last start that moves the guest 1.8 Å or more is given, with any that ends in a well preferred.", "definitions": "The solution energy is the cell's with the guest, less the host's and that of an atom of the guest's element. Where the host relaxed to a lower state once the guest was taken out, that state is the reference (host_settled_by_eV). The barrier is the path's top over its start, and the top over the element is the sum of those two. Any settling of the glass along the path counts in its top and end. Where the guest's resting place includes the chief moves of a still lower state, which the same cell reached once a guest was taken out in another run, that one is the reference (host_settled_in_another_run_by_eV). An element's reference is its crystal, relaxed in each functional: double hexagonal close-packed La. A rate is (kT/h) exp(−barrier/kT), with that prefactor assumed, for a guest that is already at the start. It ignores the hop back, and so is no rate of diffusion. Neighbours lie within 0.45 Å of the sum of the two covalent radii. Charges and volumes are Bader's, and are null where the program warned of unstable basins at or beside the guest, and for Be, whose charges proved erratic. Moments are Hirshfeld's, and in a host that is otherwise no magnet a small one on the cell alone may be an artefact. atoms_near lists those within 3.6 Å of the guest, by their x, y and z from it in Å. band is at the one k-point, and gives each image's distance of the guest from its start in Å, and its energy in eV. Of the other bands, an unfinished one was usually stopped as too high, so its top is no saddle, and one to no well ends under 0.05 eV below its top. band's_warnings are the program's own codes. estimated_change_at_a_relaxed_volume_eV comes from the pressures and the bulk modulus, and isn't included in any value.", "lab_check": "This missed its check. It rests on three loose measurements of Cu's activation energy, with a mark of 25% on average. The last probably includes the energy of solution, and our mean top over the element is 58% under it. We found no value that we could use for amorphous Ta–N, Ta–Si–N, Ti–Si–N, W–N or a carbide. In 32 scored cases in metallic glasses the same barrier was on average 53% off, and too low in all. So these single hops' barriers and rates shouldn't be taken for those of long-range diffusion. No solution energy was checked.", "known_errors": "Sites differ, so in nitrides and carbides a case's mean solution energy has a standard error of about 0.24 eV (34% of its typical size), and its mean barrier one of 0.23 eV (18%). In other hosts those are 0.16 eV (26%) and 0.18 eV (16%). A missed path leaves a barrier too high, and a missed site leaves a solution energy too high and usually its barrier too low. A settling of the glass that no run exposed counts as binding, and leaves a solution energy too low. The later rounds of the search lowered the first round's top by over 0.1 eV in 161 of 791 voids. In 5% of hops the motion across the top is chiefly the host's, so the barrier of the guest's own step may differ. In 15 cases, a search twice as hard from another seed moved 90 solution energies by a mean of 0.24 eV (31% of their mean size): 22 down and 14 up by over 0.1 eV, and at worst by 2.0. It moved 88 barriers by a mean of 0.29 eV (22% of their mean size): 22 down and 24 up by over 0.1 eV, and at worst by 2.5. It moved those 15 cases' mean barriers by a mean of 0.16 eV (12% of their mean size). Going from the one k-point to the mesh moved 1309 barriers of voids and vacancies by a mean of 0.05 eV (5% of their mean size), and a 3×3×3 mesh then moved 16 voids' barriers by a mean of 0.02 eV (1% of their mean size). VASP's r²SCAN, on the same structures, differed from 23 barriers by a mean of 0.005 eV (0.5% of their mean size). The test of a top's order left 13 voids' barriers unchanged, 12 of them in metallic glasses. Three more, in trial cells of nitrides, gave no comparison, as the repeat found a lower start. No larger cell was tried.", "the_host": {"cells": "2 periodic cells with no surface, chosen from four or five for a low energy and no strong Bragg peak, though so small a cell can be partly ordered or demixed. Learned potentials quenched them from the melt (PET-MAD-S 1.6 at about 700 and 2000 K/ps), with springs to keep hot anions from pairing. The learned PET-MAD-S 1.6 annealed each briefly and kept whichever of 340 or more local disturbances, swaps of unlike atoms among them, lowered it, and r²SCAN relaxed it to about zero stress. Such a glass can still settle further, and a deposited film can be more porous, less pure or crystalline.", "atoms_in_a_cell": {"N": 60, "Ti": 60}, "in_r²SCAN_without_spin": {"density_g_cm3": 4.77, "one_cell's_rough_bulk_modulus_GPa": 200, "states_at_the_Fermi_level_per_eV_and_atom": 0.4, "mean_Bader_charges_e": {"N": -1.73, "Ti": 1.73}}}, "over_the_voids": {"solution_energy_eV": {"count": 3, "mean": {"r²SCAN": 0.73, "PBEsol": 0.13, "RPBE": 0.81}, "r²SCAN's_range": [-0.5, 2.5], "r²SCAN's_standard_error": 0.91, "methods'_agreement_beyond_0.05_eV": {"on_each_member's_sign": {"agree": 2, "disagree": 1}, "on_each_pair's_order": {"agree": 3, "disagree": 0}}}, "barrier_eV": {"count": 3, "mean": {"r²SCAN": 2.2, "PBEsol": 2.25, "RPBE": 1.97}, "r²SCAN's_range": [1.27, 3.22], "r²SCAN's_standard_error": 0.56, "methods'_agreement_beyond_0.05_eV": {"on_each_member's_sign": {"agree": 3, "disagree": 0}, "on_each_pair's_order": {"agree": 3, "disagree": 0}}}, "top_over_the_element_eV": {"count": 3, "mean": {"r²SCAN": 2.93, "PBEsol": 2.38, "RPBE": 2.78}, "r²SCAN's_range": [1.61, 3.78], "r²SCAN's_standard_error": 0.67, "methods'_agreement_beyond_0.05_eV": {"on_each_member's_sign": {"agree": 3, "disagree": 0}, "on_each_pair's_order": {"agree": 3, "disagree": 0}}}}, "voids": [{"cell": 1, "solution_energy_eV": {"r²SCAN": 2.5, "PBEsol": 2.13, "RPBE": 2.51}, "barrier_eV": {"r²SCAN": 1.27, "PBEsol": 1.07, "RPBE": 1.09}, "top_over_the_element_eV": {"r²SCAN": 3.78, "PBEsol": 3.2, "RPBE": 3.61}, "end_over_start_eV": {"r²SCAN": 0.44, "PBEsol": 0.35, "RPBE": 0.29}, "log10_of_the_hop's_rate_per_s": {"100 °C": {"r²SCAN": -4.3, "PBEsol": -1.6, "RPBE": -1.9, "spread": 2.7}, "400 °C": {"r²SCAN": 3.6, "PBEsol": 5.1, "RPBE": 5.0, "spread": 1.5}}, "in_r²SCAN": {"start's_distance_from_the_void_Å": 0.5, "at_the_start": {"neighbours": {"N": {"count": 7, "shortest_Å": 2.34, "mean_Å": 2.67}, "Ti": {"count": 13, "shortest_Å": 2.63, "mean_Å": 3.27}}, "charge_e": 1.24, "volume_Å³": 17.9, "moment_μB": 0.0, "atoms_near": "N -0.39 -2.31 -0.04; N 1.52 -0.38 -1.83; N -1.81 0.28 -1.69; N -2.22 -0.25 1.17; Ti -1.73 1.95 -0.41; Ti 1.46 1.27 1.84; N -0.66 2.32 1.49; Ti 2.80 -0.77 -0.02; N 2.70 1.26 0.03; Ti 1.55 1.85 -1.80; Ti -1.86 -1.96 -1.43; Ti -1.53 -2.05 1.75; Ti 1.09 -2.42 -1.62; N 2.39 -0.60 1.94; Ti -1.49 0.86 2.64; N -0.37 2.98 -1.40; Ti 1.24 -2.82 1.25; N 0.26 0.41 3.51; Ti -3.56 0.08 -0.49"}, "host_atoms_displaced_over_1_Å_at_the_start": {}, "rise_in_the_cell's_pressure_on_insertion_GPa": 3.25, "estimated_change_at_a_relaxed_volume_eV": {"solution_energy": -0.21, "barrier": -0.03}, "at_the_top": {"neighbours": {"N": {"count": 7, "shortest_Å": 2.32, "mean_Å": 2.71}, "Ti": {"count": 15, "shortest_Å": 2.75, "mean_Å": 3.43}}, "charge_e": 1.29, "volume_Å³": 18.9, "moment_μB": 0.0, "atoms_near": "N 2.28 0.17 -0.41; N -1.51 1.58 -0.98; N 0.44 -1.75 1.60; N -1.26 0.52 2.16; Ti -1.76 -1.63 1.34; Ti -0.71 2.41 1.29; Ti 2.10 -1.88 -0.21; N -0.20 -1.30 -2.58; Ti -1.15 0.47 -2.66; Ti 1.66 0.01 -2.58; Ti -2.90 0.86 0.77; N 1.07 1.90 -2.30; N -3.04 -1.05 -0.07; Ti 2.21 2.38 -0.13; Ti -0.43 -1.03 3.41"}, "moving_most_across_the_top": "N, 5.6 Å from the guest", "at_the_end": {"neighbours": {"N": {"count": 6, "shortest_Å": 2.38, "mean_Å": 2.6}, "Ti": {"count": 14, "shortest_Å": 2.72, "mean_Å": 3.37}}, "charge_e": 1.25, "volume_Å³": 18.7, "moment_μB": 0.0}, "jump_Å": 2.09, "neighbours_left_behind": 6, "other_atoms_that_moved_over_1_Å": ["Ti 1.8", "Ti 1.4", "Ti 1.4", "N 1.1"], "band": [[0.0, 0.0], [0.9, 0.37], [1.2, 0.82], [1.7, 1.25], [1.7, 0.66], [2.0, 0.76], [2.1, 0.34]], "other_bands'_tops_eV": ["2.02", "2.02", "2.09", "1.91 (unfinished)"], "moved_with_spin": false, "rise_in_the_cell's_pressure_from_start_to_top_GPa": 0.23}}, {"cell": 1, "no_barrier": "The cell has largely crystallised around this guest, so this place gives no value."}, {"cell": 2, "solution_energy_eV": {"r²SCAN": -0.5, "PBEsol": -1.02, "RPBE": -0.27}, "barrier_eV": {"r²SCAN": 2.11, "PBEsol": 2.26, "RPBE": 1.85}, "top_over_the_element_eV": {"r²SCAN": 1.61, "PBEsol": 1.24, "RPBE": 1.58}, "end_over_start_eV": {"r²SCAN": -0.71, "PBEsol": -0.58, "RPBE": -0.8}, "log10_of_the_hop's_rate_per_s": {"100 °C": {"r²SCAN": -15.6, "PBEsol": -17.7, "RPBE": -12.1, "spread": 5.6}, "400 °C": {"r²SCAN": -2.6, "PBEsol": -3.8, "RPBE": -0.7, "spread": 3.1}}, "in_r²SCAN": {"start's_distance_from_the_void_Å": 0.2, "at_the_start": {"neighbours": {"N": {"count": 8, "shortest_Å": 2.28, "mean_Å": 2.72}, "Ti": {"count": 13, "shortest_Å": 2.9, "mean_Å": 3.31}}, "charge_e": 1.53, "volume_Å³": 18.2, "moment_μB": 0.0, "atoms_near": "N 2.02 -0.33 -1.00; N 0.62 2.07 1.22; N -1.85 -1.67 -0.12; N -0.07 1.96 -1.90; N -2.09 1.62 0.83; Ti -1.09 -2.16 1.59; Ti -1.88 1.97 -1.10; N -0.66 -1.30 -2.57; N 0.88 -2.28 1.72; N -1.65 -0.52 2.47; Ti -2.94 -0.14 0.95; Ti 1.23 2.78 -0.58; Ti 3.00 0.69 0.52; Ti -1.00 1.55 2.61; Ti 2.45 -2.08 0.07; Ti -2.53 -0.79 -1.86; Ti 1.29 -1.89 -2.38; Ti -0.02 0.50 -3.40; N 0.78 -3.25 -0.91; Ti 1.85 -0.89 2.91"}, "host_atoms_displaced_over_1_Å_at_the_start": {}, "rise_in_the_cell's_pressure_on_insertion_GPa": 1.97, "estimated_change_at_a_relaxed_volume_eV": {"solution_energy": -0.07, "barrier": -0.28}, "at_the_top": {"neighbours": {"N": {"count": 6, "shortest_Å": 2.3, "mean_Å": 2.62}, "Ti": {"count": 11, "shortest_Å": 2.8, "mean_Å": 3.35}}, "charge_e": 1.58, "volume_Å³": 19.2, "moment_μB": 0.0, "cell's_moment_μB": 0.4, "atoms_near": "N 1.57 -1.09 1.29; N -0.52 2.30 0.35; N -0.84 -2.15 -0.71; N 1.75 -1.23 -1.72; Ti -2.17 1.46 1.00; N -2.82 0.43 -0.52; Ti 1.02 -2.73 -0.50; Ti 0.42 -0.35 -2.91; N 0.39 1.50 -2.52; Ti 1.52 2.44 0.82; Ti -2.72 -1.54 -0.04; N 0.36 1.08 3.04; Ti 3.16 -0.88 -0.08; Ti 2.00 0.29 2.70; Ti -0.47 3.04 -1.54; N -1.98 -2.29 1.69"}, "moving_most_across_the_top": "the guest", "at_the_end": {"neighbours": {"N": {"count": 7, "shortest_Å": 2.38, "mean_Å": 2.61}, "Ti": {"count": 13, "shortest_Å": 2.9, "mean_Å": 3.42}}, "charge_e": 1.68, "volume_Å³": 18.6, "moment_μB": 0.0}, "jump_Å": 2.85, "neighbours_left_behind": 11, "other_atoms_that_moved_over_1_Å": ["Ti 2.9", "Ti 2.7", "Ti 2.1", "Ti 1.1"], "band": [[0.0, 0.0], [0.2, 0.39], [0.4, 0.61], [0.6, 1.15], [0.7, 1.45], [0.8, 1.01], [2.0, 2.12], [2.7, 1.45], [2.8, 1.06], [2.7, 0.44], [2.9, -0.6]], "other_bands'_tops_eV": ["2.66 (unfinished)", "4.58 (unfinished)"], "moved_with_spin": false, "rise_in_the_cell's_pressure_from_start_to_top_GPa": 2.29}}, {"cell": 2, "took_the_site_of_a_host_atom": "Ti", "solution_energy_eV": {"r²SCAN": 0.18, "PBEsol": -0.73, "RPBE": 0.19}, "barrier_eV": {"r²SCAN": 3.22, "PBEsol": 3.41, "RPBE": 2.96}, "top_over_the_element_eV": {"r²SCAN": 3.4, "PBEsol": 2.68, "RPBE": 3.15}, "end_over_start_eV": {"r²SCAN": 2.94, "PBEsol": 3.23, "RPBE": 2.76}, "log10_of_the_hop's_rate_per_s": {"100 °C": {"r²SCAN": -30.6, "PBEsol": -33.2, "RPBE": -27.1, "spread": 6.1}, "400 °C": {"r²SCAN": -11.0, "PBEsol": -12.4, "RPBE": -9.0, "spread": 3.4}}, "host_settled_in_another_run_by_eV": {"r²SCAN": 0.33}, "in_r²SCAN": {"start's_distance_from_the_void_Å": 1.5, "at_the_start": {"neighbours": {"N": {"count": 6, "shortest_Å": 2.51, "mean_Å": 2.62}, "Ti": {"count": 15, "shortest_Å": 2.87, "mean_Å": 3.47}}, "charge_e": 1.63, "volume_Å³": 19.2, "moment_μB": 0.0, "cell's_moment_μB": 0.5, "atoms_near": "N -0.09 -0.17 2.50; N 1.35 -1.07 -1.85; N 0.41 2.44 -0.57; N 1.80 -1.52 1.03; N -2.09 1.49 -0.98; N -2.53 -1.15 -0.64; Ti 0.18 -2.04 2.00; Ti -0.62 1.89 -2.31; Ti 2.91 -0.96 -0.53; Ti -3.14 0.60 0.52; N -1.03 -2.99 0.69; Ti -1.21 2.97 0.53; N 2.36 1.36 1.93; Ti -2.43 -0.13 -2.36; Ti 1.70 2.85 0.78; Ti -1.46 -2.74 -1.46; N 3.17 0.94 -1.01; N -2.33 1.94 1.88"}, "host_atoms_displaced_over_1_Å_at_the_start": {"N": 1, "Ti": 1}, "rise_in_the_cell's_pressure_on_insertion_GPa": 3.12, "estimated_change_at_a_relaxed_volume_eV": {"solution_energy": -0.32, "barrier": -0.35}, "at_the_top": {"neighbours": {"N": {"count": 7, "shortest_Å": 2.2, "mean_Å": 2.65}, "Ti": {"count": 11, "shortest_Å": 2.63, "mean_Å": 3.32}}, "charge_e": 1.63, "volume_Å³": 18.8, "moment_μB": 0.0, "atoms_near": "N -0.72 -1.32 -1.61; N 0.31 1.63 -1.73; N 1.87 -0.05 1.58; N -1.62 -1.43 1.18; Ti 0.14 0.74 2.53; N -0.21 2.56 1.07; N 1.16 -2.79 -0.18; Ti -0.86 -2.94 -0.15; Ti -1.23 2.72 -0.72; Ti -0.37 -0.03 -3.18; Ti 2.45 -1.82 0.97; N -2.72 1.49 -0.86; Ti 1.41 2.98 -0.26; Ti -0.61 -2.00 2.76; Ti 2.20 1.04 -2.51; Ti 0.77 -2.52 -2.35; Ti -3.33 -1.26 0.13"}, "moving_most_across_the_top": "the guest", "at_the_end": {"neighbours": {"N": {"count": 7, "shortest_Å": 2.29, "mean_Å": 2.65}, "Ti": {"count": 12, "shortest_Å": 2.63, "mean_Å": 3.39}}, "charge_e": 1.58, "volume_Å³": 18.6, "moment_μB": 0.0}, "jump_Å": 3.55, "neighbours_left_behind": 12, "other_atoms_that_moved_over_1_Å": ["Ti 2.4", "Ti 1.3", "Ti 1.3", "N 1.2", "Ti 1.1"], "band": [[0.0, 0.0], [0.1, 0.31], [0.4, 0.84], [0.5, 1.5], [0.6, 2.64], [0.7, 2.58], [0.8, 2.76], [1.7, 2.98], [2.5, 3.25], [3.3, 2.84], [3.5, 2.88]], "band's_warnings": ["neb_end_point"], "proposed_paths_that_gave_no_band": 1, "moved_with_spin": false, "rise_in_the_cell's_pressure_from_start_to_top_GPa": 1.74}}], "run_times": ["a search for paths on the learned potential PET-MAD-S 1.6 (121 atoms): 2,516 s on 16 vCPUs (AMD EPYC).", "r²SCAN relaxations and elastic bands in our DFT code, for a guest in a void, 7 runs (121 atoms): 10 to 143 s each on one H100.", "searches for saddles and their ends with a learned potential, and not DFT, 4 runs (121 atoms): 4 to 60 s each on one shared H100.", "a search for paths on the learned potential PET-MAD-S 1.6, 2 runs (121 atoms): 527 to 2,318 s each on 4 vCPUs (Intel Xeon).", "searches for lower electronic states, and single points in r²SCAN, PBEsol and RPBE, in our DFT code, 5 runs (120 to 121 atoms): 30 to 141 s each on one H100.", "r²SCAN relaxation of an element's crystal in our DFT code (4 atoms): 338 s on 8 vCPUs (AMD EPYC).", "PBEsol relaxation of an element's crystal in our DFT code (4 atoms): 19 s on 8 vCPUs (AMD EPYC).", "RPBE relaxation of an element's crystal in our DFT code (4 atoms): 20 s on 8 vCPUs (AMD EPYC).", "searches for lower electronic states, and single points in r²SCAN, PBEsol and RPBE, in our DFT code, 2 runs (120 atoms): 33 to 42 s each on one H200."]}